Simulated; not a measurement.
{"formula": "AlSb", "space_group": "F-43m", "property": "the electronic and static permittivities, Born charges and optical vibrations at Γ", "method": {"name": "the dielectric response, starting from the crystal as relaxed in revPBE", "program": "our DFT code", "run_in": "revPBE", "as_run": ["Our DFT code calculated the response to a field and the vibrations at Γ by perturbation theory in revPBE, for the relaxed crystal. The k-mesh may be coarse for the vibrations. It wasn't refined further, since a small error in their forces would change the static permittivity by under 4%."], "by_quantity": ["birefringence: revPBE, of the electrons alone, at long wavelengths; in size", "refractive index: revPBE, of the electrons alone, at long wavelengths"], "in_general": "Perturbation theory gives the electronic permittivity and, except in most magnets, the Born charges. Where it can't take the ground state's functional, another stands in. Harmonic vibrations give the ions' part. Against measurements, r²SCAN's electronic permittivity was typically 5% off (HSE06's 2%), at worst 31% high or 66% low, and the top frequency 3%. Across 120 crystals, r²SCAN's static permittivity was typically 4% off below 20, and 21% above. Our DFT code gives the electrons' response and force constants. A repeat uses VASP. Our own scripts take slopes where runs give only forces or Berry phases, impose symmetry and sum rules, find the modes, and apply Gonze and Lee's formulas.", "caveats": ["In our tests r²SCAN's ε∞ was 7% above measurement in GaAs, but 29% in Cu₂O, whose band edge has d states."]}, "notes": ["Our DFT code calculated the response to a field and the vibrations at Γ by perturbation theory in revPBE, for the relaxed crystal. The k-mesh may be coarse for the vibrations. It wasn't refined further, since a small error in their forces would change the static permittivity by under 4%."], "caution": "Some of these results are doubtful; see the notes after them.", "values": {"electronic_permittivity": 11.9, "static_permittivity": 13.3, "refractive_index": 3.45, "birefringence": 0, "lowest_optical_vibration_at_Γ_in_cm⁻¹": 300, "highest_vibration_at_Γ_without_the_longitudinal_shift_in_cm⁻¹": 300, "highest_vibration_at_Γ_with_the_longitudinal_shift_in_cm⁻¹": 317}, "structure": {"cell": {"a": 6.263}, "sites": [["Al", "4a", 0, 0, 0], ["Sb", "4c", 0.25, 0.25, 0.25]], "relaxed_in": "revPBE", "starting_structure": "a measured one from the Crystallography Open Database"}, "notes_on_the_results": {"notes": ["Electronic permittivity ε∞, with the ions held: 11.90. Well below the gap and above the vibrations, the mean gives a refractive index of 3.450. In revPBE, whose gaps are usually too narrow, the least direct gap is only 1.22 eV, so the index and the figures that follow from it may be too large. In our tests r²SCAN's ε∞ was 7% above measurement in GaAs, but 29% in Cu₂O, whose band edge has d states.", "Born charges in e, as means over directions: Al +1.86, Sb −1.86.", "Static permittivity, with the ions free and the cell held: 13.3. The ions' part comes from the vibration at 300 cm⁻¹, whose kinetic energy is 82% Al and 18% Sb.", "Optical vibrations at Γ, without the longitudinal shift, in cm⁻¹: 300* (×3). Those marked * are infrared-active. With the field that a long polar wave brings, the highest frequency in any direction is 317 cm⁻¹."], "on_the_method": {"caveats": ["In revPBE, whose gaps are usually too narrow, the least direct gap is only 1.22 eV, so the index and the figures that follow from it may be too large."]}}, "run_times": {"this_calculation": ["Our DFT code, revPBE DFPT Γ-point phonons, permittivity and Born charges with their ground state (2 atoms, 7×7×7 k-mesh, 10×10×10 non-uniform k-mesh for the field's response in a reduced basis): 14 s on 4 vCPUs (Intel Xeon)."]}}